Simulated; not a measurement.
{"formula": "Ta3N5", "space_group": "Cmcm", "property": "relaxed structure and ground state", "method": {"name": "BLYP", "program": "dft", "in_general": "The crystal is relaxed with density functional theory in a plane-wave PAW code, using BLYP, a GGA functional, with spin. DFT starts from a learned potential's guess (PET-MAD or PET-OMat) where that lies near the starting structure, and from the starting structure too where the guess goes far. A few collinear magnetic orders are tried wherever a moment survives, and the relaxation keeps the starting symmetry unless such an order lowers it. All this is at 0 K, for perfectly ordered crystals, without zero-point energy, spin–orbit coupling, a Hubbard U or long-range dispersion forces."}, "values": {"volume_Å3_per_atom": 13.36, "density_g_per_cm3": 9.52, "formation_energy_eV_per_atom": -1.09, "band_gap_eV": 1.29, "least_direct_gap_eV": 1.5, "magnetic_order": "none"}, "structure": {"cell": {"a": 3.919, "b": 10.416, "c": 10.472}, "sites": [["Ta", "4c", 0, 0.196, 0.25], ["Ta", "8f", 0, 0.1327, 0.5602], ["N", "4c", 0, 0.7624, 0.25], ["N", "8f", 0, 0.047, 0.1183], ["N", "8f", 0, 0.3081, 0.0749]], "relaxed_in": "BLYP", "starting_structure": "a measured one from the Crystallography Open Database", "before_relaxation": {"space_group": "Cmcm", "cell": {"a": 3.886, "b": 10.212, "c": 10.262}, "sites": [["Ta", "4c", 0, 0.1971, 0.25], ["Ta", "8f", 0, 0.1346, 0.5591], ["N", "4c", 0, 0.7632, 0.25], ["N", "8f", 0, 0.047, 0.1195], ["N", "8f", 0, 0.3086, 0.0738]]}}, "measured": ["Measured at 16 K: a = 3.886 Å, b = 10.212 Å and c = 10.262 Å (Acta Crystallographica C 47, 2291, 1991; COD 1005006). The relaxed volume is 5.0% larger. In the measured cell, the relaxed fractional coordinates put every atom within 0.03 Å of its measured place."], "notes_on_the_results": {"notes": ["Relaxed Ta₃N₅: space group Cmcm, 16 atoms in the primitive cell, 13.36 Å³ per atom, 9.52 g/cm³", "Neighbours: Ta1 has 6 N (4 at 2.08 and 2 at 2.17 Å) and 6 Ta (4 at 3.31 and 2 at 3.32 Å). Ta2 has 6 N at 1.97 to 2.31 Å and 6 Ta at 3.04 to 3.38 Å. N1 has 4 Ta (2 at 2.08 and 2 at 2.27 Å). N2 has 3 Ta (1 at 1.97, 1 at 2.07 and 1 at 2.08 Å). N3 has 4 Ta (2 at 2.06, 1 at 2.17 and 1 at 2.31 Å).", "Formation energy: −1.090 eV per atom, from bcc Ta (space group Im-3m) and N₂ molecules.", "Magnetism: no moments survive from a start with parallel spins.", "Band gap (BLYP): 1.29 eV, indirect, from a point near k = (0.29, 0, 0) to the zone-boundary point k = (0, 1, 0). The least direct gap is 1.50 eV, at a point near k = (0, 0.5, 0). Here k is in the reciprocal axes of the conventional cell."]}, "run_times": {"this_calculation": ["BLYP single point, 2 runs (16 atoms): 10 s (48 k-points, spin-polarised) and 13 s (180 k-points) on 4 vCPUs (Intel Xeon).", "BLYP relaxation (16 atoms, 48 k-points, 8 steps): 13 s on 4 vCPUs (Intel Xeon).", "BLYP single point with band energies, 3 runs (16 atoms, 48 k-points): from 6 s (bands at 10 k-points) to 14 s (bands at 24 k-points) on 4 vCPUs, summing to 32 s.", "Together these used 4.5 vCPU-minutes."]}}